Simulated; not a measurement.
{"formula": "ScRh", "space_group": "Pm-3m", "property": "relaxed structure and ground state", "method": {"name": "revPBE", "program": "dft", "in_general": "The crystal is relaxed with density functional theory in a plane-wave PAW code, using revPBE, a GGA functional, with spin. DFT starts from a learned potential's guess (PET-MAD or PET-OMat) where that lies near the starting structure, and from the starting structure too where the guess goes far. A few collinear magnetic orders are tried wherever a moment survives, and the relaxation keeps the starting symmetry unless such an order lowers it. All this is at 0 K, for perfectly ordered crystals, without zero-point energy, spin–orbit coupling, a Hubbard U or long-range dispersion forces."}, "values": {"volume_Å3_per_atom": 17.15, "density_g_per_cm3": 7.16, "formation_energy_eV_per_atom": -0.994, "band_gap_eV": 0.0, "magnetic_order": "none"}, "structure": {"cell": {"a": 3.249}, "sites": [["Sc", "1a", 0, 0, 0], ["Rh", "1b", 0.5, 0.5, 0.5]], "relaxed_in": "revPBE", "starting_structure": "a measured one from the Crystallography Open Database", "before_relaxation": {"space_group": "Pm-3m", "cell": {"a": 3.204}, "sites": [["Sc", "1a", 0, 0, 0], ["Rh", "1b", 0.5, 0.5, 0.5]]}}, "measured": ["Measured at an unlisted temperature: a = 3.204 Å (Dwight et al., Acta Crystallographica 18, 835, 1965; COD 2310892). The relaxed volume is 4.3% larger."], "notes_on_the_results": {"notes": ["Relaxed ScRh: space group Pm-3m, 2 atoms in the primitive cell, 17.15 Å³ per atom, 7.16 g/cm³", "Neighbours: Sc has 8 Rh at 2.81 Å and 6 Sc at 3.25 Å. Rh has 8 Sc at 2.81 Å and 6 Rh at 3.25 Å.", "Formation energy: −0.994 eV per atom, from hcp Sc (space group P6_3/mmc, ferromagnetic in revPBE, unlike the real metal) and fcc Rh (space group Fm-3m).", "Magnetism: no moments. No lower state came from starting with parallel spins.", "Band gap (revPBE): none, so it is a metal. The density of states at the Fermi level, averaged over about 0.1 eV, is 0.32 per eV per atom."]}, "run_times": {"this_calculation": ["revPBE single point, 4 runs (2 atoms): from 3 s (256 k-points, spin-polarised) to 9 s (1,458 k-points, spin-polarised, light settings) on 4 vCPUs (Intel Xeon), summing to 26 s.", "revPBE relaxation, 2 runs (2 atoms): 6 s (2,916 k-points, 5 steps) and 15 s (6,912 k-points, 4 steps) on 4 vCPUs (Intel Xeon).", "revPBE single point with band energies (2 atoms, 1,372 k-points, bands at 204 k-points): 4 s on 4 vCPUs (Intel Xeon).", "Together these used 3.4 vCPU-minutes."]}}